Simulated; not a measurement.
{"formula": "BaIr2Zn2", "space_group": "I4/mmm", "property": "Bader charges", "method": {"name": "r²SCAN, with Bader's analysis of the density", "program": "our DFT code", "known_error": "In our tests on over 100 crystals, our DFT code's and VASP's mean charges of an element differed by 0.01 e in the median, and by about 0.3 e at most, in perchlorates, where our DFT code's match a calculation with all the electrons."}, "notes": ["A Bader charge is not an oxidation state: in a salt it's usually smaller, and in an alloy it also counts how the atoms share the space.", "Our own script averages the atoms' charges, and gives any maximum of the density on a bond between two like atoms of a non-metal or metalloid to those atoms.", "Electrons between the atoms, as in an electride, count as an atom's unless the density has a maximum there.", "The values leave out spin–orbit coupling."], "structure": {"cell": {"a": 4.43, "c": 10.244}, "sites": [["Ba", "2a", 0, 0, 0], ["Ir", "4e", 0, 0, 0.3815], ["Zn", "4d", 0, 0.5, 0.25]], "relaxed_in": "r²SCAN", "starting_structure": "a calculated one from the Open Quantum Materials Database"}, "values": {"mean_charges_e": {"Ba": 1.28, "Ir": -0.96, "Zn": 0.32}, "mean_basin_volumes_Å3": {"Ba": 23.1, "Ir": 24.5, "Zn": 14.2}}, "ground_state": {"method": "r²SCAN", "program": "our DFT code", "energy_above_hull_meV_per_atom": 98, "magnetic_order": "none"}, "run_times": {"this_property": ["Our DFT code, r²SCAN single point with Bader charges (5 atoms, 864 k-points): 23 s on 4 vCPUs (Intel Xeon)."]}}